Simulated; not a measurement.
{"formula": "NaBa2Cu3O6", "space_group": "Fmmm", "property": "refractive index and optical absorption", "method": {"name": "r²SCAN by independent particles, moved to HSE06's gap, without excitons, local fields, phonons or spin–orbit coupling", "program": "dft", "known_error": "We have no test on magnets, and in our tests on 54 other crystals with direct gaps over 1.2 eV, it missed the refractive index measured below the gap by 3% on average."}, "notes": ["HSE06 can hold up moments and open a false gap in a compound of more than divalent copper that is really a metal.", "The onsets share the error of HSE06's gap. In our tests on nine magnetic oxides of copper, HSE06's gap was always wider than the measured one, by 1.4 eV on average.", "The remaining notes are on the crystal's structure and ground state.", "r²SCAN can choose the wrong magnetic order, or give one to a crystal that really has none."], "caution": "Some of these results are doubtful; see the notes after them.", "values": {"refractive_index_at_long_wavelengths": 2.11, "electronic_permittivity": 4.46, "refractive_index_at_589_nm": 2.36, "refractive_index_at_589_nm_by_polarisation": {"along a": 2.22, "along b": 2.48, "along c": 2.39}, "birefringence_at_long_wavelengths": 0.151, "birefringence_at_589_nm": 0.26, "abbe_number": null, "onset_of_direct_absorption_at_1_per_μm_eV": 2.13, "onset_above_band_gap_eV": 0.1, "onset_of_direct_absorption_at_10_per_μm_eV": 2.33, "direct_absorption_at_589_nm_per_μm": 0.6, "efficiency_of_an_ideal_solar_cell_0.5_μm_thick_by_direct_absorption_percent": 13.6}, "structure": {"cell": {"a": 8.404, "b": 11.4, "c": 14.388}, "sites": [["Na", "8i", 0, 0, 0.1696], ["Ba", "8f", 0.25, 0.25, 0.25], ["Ba", "8h", 0, 0.2684, 0], ["Cu", "8g", 0.1906, 0, 0], ["Cu", "16n", 0.1514, 0, 0.3513], ["O", "16m", 0, 0.1166, 0.311], ["O", "32p", 0.2016, 0.1111, 0.0921]], "relaxed_in": "r²SCAN", "starting_structure": "a measured one from the Crystallography Open Database"}, "ground_state": {"method": "r²SCAN", "program": "dft", "energy_above_hull_meV_per_atom": 0, "magnetic_order": "antiferromagnetic"}, "notes_on_the_results": {"notes": ["Every transition is moved up by 1.56 eV, which makes the least direct gap 2.04 eV, as in HSE06. That is also its band gap.", "The transition across r²SCAN's least direct gap is forbidden or nearly so: its Kane energy 2|p|²/m is under 0.01 eV. The first transition at that point whose mean Kane energy is 1 eV or more lies 2.47 eV higher.", "The polarisations' onsets lie close together: their spread, from where one reaches 1 per μm to where all do, is 0.08 eV.", "Up to 9 eV, the mean ε₂, smoothed by 0.1 eV, has peaks of 1.4 at 2.4 eV, 4.2 at 4.6 eV, 4.2 at 6.7 eV and 3.4 at 7.9 eV.", "Light of 589 nm lies above the direct gap, so the index there is the real part of a complex one, which we haven't tested and which can change fast with the wavelength. The mean index doesn't rise from 656 nm to 486, where it is 2.25 and 2.03, so it has no Abbe number.", "Sunlight (AM1.5G) offers 13.7 mA/cm² above the band gap of 2.04 eV, of which a film 500 nm thick on a mirror, with no reflection at its front, absorbs 8.5. With only the radiative loss of a perfect absorber with that gap, a film's efficiency would be 13.6%. That is as uncertain as the absorption near the edge.", "The shift exceeds the gap that it corrects, so the strength of the absorption near the edge is uncertain. Where that absorption is strong, the index is uncertain too, even at long wavelengths. In a magnet one shift for all transitions is crude, and those within an ion's own shell, which colour many such crystals, are missing.", "The remaining notes are on the crystal's structure and ground state.", "Without a U, the gap in r²SCAN of a compound with moments on an open d shell can be several times too narrow."]}, "run_times": {"this_property": ["HSE06 single point with band energies (48 atoms, 12 k-points, bands at 5 k-points, spin-polarised): 1.7 min on 32 vCPUs (AMD EPYC).", "r²SCAN single point with independent-particle optics (48 atoms, 64 k-points, 32-point k-mesh for the optics, 430 bands, k·p interpolation between the k-points, spin-polarised): 4.2 min on 16 vCPUs (AMD EPYC).", "r²SCAN single point with independent-particle optics (48 atoms, 64 k-points, 1 k-point for the optics, 95 empty bands, spin-polarised): 93 s on 16 vCPUs (AMD EPYC).", "Together these used 2.5 vCPU-hours."]}}